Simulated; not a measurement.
{"formula": "Co2Al3Si", "space_group": "Fd-3m", "property": "electric field gradients and quadrupole couplings", "method": {"name": "r²SCAN", "program": "dft", "known_error": "In our tests on 74 crystals, 83 quadrupole couplings of various elements lay typically 10% from the measured ones, and within 25% four times in five, though small ones can be far off."}, "notes": ["The gradients are for atoms at rest. Vzz is the tensor's principal value of largest size. A coupling is the size of eQVzz/h, for the isotope's tabulated quadrupole moment Q (Stone, IAEA, INDC(NDS)-0833, 2021)."], "caution": "Some of these results are doubtful; see the notes after them.", "values": {"sites": {"Co": {"Vzz_1e21_V_per_m2": 1.27, "asymmetry": 0.0, "isotope": "59Co", "quadrupole_coupling_size_MHz": 12.9, "highest_NQR_line_MHz": 2.77}, "Al": {"Vzz_1e21_V_per_m2": -2.6, "asymmetry": 0.33, "Vzz_axis": "along ⟨110⟩ (towards a neighbouring Co)", "isotope": "27Al", "quadrupole_coupling_size_MHz": 9.22, "highest_NQR_line_MHz": 2.71}, "Si": {"Vzz_1e21_V_per_m2": -5.51, "asymmetry": 0.0}}}, "structure": {"origin_choice": 2, "cell": {"a": 10.618}, "sites": [["Co", "32e", 0.2161, 0.2161, 0.2161], ["Al", "48f", 0.4249, 0.125, 0.125], ["Si", "16c", 0, 0, 0]], "relaxed_in": "r²SCAN", "starting_structure": "a guess, made by putting other elements into another crystal's structure, and relaxing or resizing it with learned potentials"}, "ground_state": {"method": "r²SCAN", "program": "dft", "energy_above_hull_meV_per_atom": 0, "magnetic_order": "none"}, "notes_on_the_results": {"notes": ["By Löwdin's projections, Al's p orbital along the axis of Vzz holds 0.81 electrons, and the two across it 0.72 each on average. These counts move charge from anions to cations, so they compare only between sites with like neighbours, and to about 0.03 electron. In our tests an imbalance of under 0.2 electron followed the gradient poorly.", "At Co and Si, a coarser mesh of k-points may change the gradient by up to a quarter, or by 0.04 × 10²¹ V/m² where it is small."]}, "run_times": {"this_property": ["r²SCAN single point with electric field gradients (24 atoms, 9×9×9 k-mesh): 8 s on 16 vCPUs (AMD EPYC).", "r²SCAN single point with electric field gradients (24 atoms, 7×7×7 k-mesh): 14 s on 4 vCPUs (AMD EPYC).", "r²SCAN single point (24 atoms, 7×7×7 k-mesh): 21 s on 4 vCPUs (AMD EPYC).", "Together these used 4.5 vCPU-minutes."]}}